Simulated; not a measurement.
{"formula": "ZnS", "space_group": "P3m1", "property": "electronic permittivity and Born charges", "method": {"name": "HSE06 perturbation theory, with the ions held, on the structure from r²SCAN", "program": "dft", "known_error": "In our tests of HSE06 on 19 crystals without moments, the electronic permittivity was typically 2% from the measured one, and at worst 35% too low."}, "notes": ["Those differ slightly, which adds to the error of any difference between the runs, and can by itself fail a check.", "The indices and the reflectance, at normal incidence, hold well below the gap and above the vibrations, and the polarisability is by Clausius and Mossotti's relation. A single permittivity is a mean over directions, and the single index and the reflectance follow from the mean electronic permittivity. The principal indices are listed lowest first, and the birefringence is their spread.", "Tensors have x along a and y in the plane of a and b, and a Born tensor is that of the atom at its site's listed position, with a row for each direction of the field. An element's sites are numbered in the structure's order.", "The structure's stability wasn't tested in HSE06.", "The remaining notes are on the crystal's structure and ground state.", "The gap in r²SCAN is typically 20 to 30% too narrow, by our tests."], "caution": "Some of these results are doubtful; see the notes after them.", "values": {"electronic_permittivity": 5.12, "refractive_index": 2.26, "principal_refractive_indices": [2.26, 2.26, 2.271], "birefringence": 0.012, "reflectance_below_the_gap": 0.15, "electronic_polarisability_Å3_per_formula_unit": 5.41, "electronic_permittivity_tensor": [[5.11, 0, 0], [0, 5.11, 0], [0, 0, 5.16]], "born_charges_e": [{"site": "Zn1", "mean": 2.01, "tensor": [[2.0, 0, 0], [0, 2.0, 0], [0, 0, 2.01]]}, {"site": "Zn2", "mean": 1.99, "tensor": [[1.96, 0, 0], [0, 1.96, 0], [0, 0, 2.04]]}, {"site": "Zn3", "mean": 1.99, "tensor": [[1.97, 0, 0], [0, 1.97, 0], [0, 0, 2.04]]}, {"site": "Zn4", "mean": 2.0, "tensor": [[1.99, 0, 0], [0, 1.99, 0], [0, 0, 2.01]]}, {"site": "Zn5", "mean": 1.98, "tensor": [[1.96, 0, 0], [0, 1.96, 0], [0, 0, 2.04]]}, {"site": "Zn6", "mean": 1.99, "tensor": [[1.99, 0, 0], [0, 1.99, 0], [0, 0, 2.01]]}, {"site": "Zn7", "mean": 2.01, "tensor": [[2.0, 0, 0], [0, 2.0, 0], [0, 0, 2.01]]}, {"site": "Zn8", "mean": 1.99, "tensor": [[1.97, 0, 0], [0, 1.97, 0], [0, 0, 2.04]]}, {"site": "S1", "mean": -2.0, "tensor": [[-1.98, 0, 0], [0, -1.98, 0], [0, 0, -2.02]]}, {"site": "S2", "mean": -1.99, "tensor": [[-1.96, 0, 0], [0, -1.96, 0], [0, 0, -2.04]]}, {"site": "S3", "mean": -2.0, "tensor": [[-1.99, 0, 0], [0, -1.99, 0], [0, 0, -2.0]]}, {"site": "S4", "mean": -1.99, "tensor": [[-1.96, 0, 0], [0, -1.96, 0], [0, 0, -2.05]]}, {"site": "S5", "mean": -1.99, "tensor": [[-1.97, 0, 0], [0, -1.97, 0], [0, 0, -2.03]]}, {"site": "S6", "mean": -2.0, "tensor": [[-1.98, 0, 0], [0, -1.98, 0], [0, 0, -2.03]]}, {"site": "S7", "mean": -2.0, "tensor": [[-1.98, 0, 0], [0, -1.98, 0], [0, 0, -2.03]]}, {"site": "S8", "mean": -2.0, "tensor": [[-1.99, 0, 0], [0, -1.99, 0], [0, 0, -2.0]]}]}, "measured": ["Measured on ZnS (zincblende, F-43m): electronic permittivity 5.07.", "Measured on ZnS (zincblende, F-43m): electronic permittivity 5.14.", "Measured on ZnS (phase not stated): electronic permittivity 5.1 (from n squared).", "Measured on ZnS (phase not stated): refractive index 2.37 (single value).", "Measured on ZnS (zincblende, F-43m): refractive index 2.25 (at 10600 nm).", "Measured on ZnS (phase not stated): refractive index 2.356 (Ag-activated).", "Measured on ZnS (wurtzite, P63mc): size of the birefringence 0.02.", "Measured on ZnS (wurtzite, P63mc): size of the birefringence 0.004 (single crystal, at 1400 nm)."], "structure": {"cell": {"a": 3.809, "c": 24.933}, "sites": [["Zn", "1a", 0, 0, 0], ["Zn", "1a", 0, 0, 0.2502], ["Zn", "1a", 0, 0, 0.5004], ["Zn", "1b", "1/3", "2/3", 0.125], ["Zn", "1b", "1/3", "2/3", 0.3754], ["Zn", "1b", "1/3", "2/3", 0.7502], ["Zn", "1c", "2/3", "1/3", 0.6252], ["Zn", "1c", "2/3", "1/3", 0.8752], ["S", "1a", 0, 0, 0.0936], ["S", "1a", 0, 0, 0.3439], ["S", "1a", 0, 0, 0.594], ["S", "1b", "1/3", "2/3", 0.2187], ["S", "1b", "1/3", "2/3", 0.4691], ["S", "1b", "1/3", "2/3", 0.8439], ["S", "1c", "2/3", "1/3", 0.7188], ["S", "1c", "2/3", "1/3", 0.9688]], "relaxed_in": "r²SCAN", "starting_structure": "a calculated one from the Materials Project"}, "ground_state": {"method": "r²SCAN", "program": "dft", "energy_above_hull_meV_per_atom": 0, "magnetic_order": "none"}, "notes_on_the_results": {"notes": ["The field's k-mesh was a little too coarse. So HSE06's response is corrected by two thirds of the change that r²SCAN shows from that mesh to a converged one, since HSE06's electronic permittivity changed by about that share in our tests. Uncorrected, the mean electronic permittivity is 5.06."]}, "run_times": {"this_property": ["HSE06 single point (16 atoms, 25 k-points): 24 s on 16 vCPUs (AMD EPYC).", "HSE06 DFPT permittivity and Born charges with their ground state (16 atoms, 25 k-points): 4.8 min on 32 vCPUs (AMD EPYC).", "r²SCAN DFPT permittivity and Born charges with their ground state (16 atoms, 25 k-points): 43 s on 16 vCPUs (AMD EPYC).", "r²SCAN DFPT permittivity and Born charges with their ground state (16 atoms, 98 k-points, further k-points of its own for the field's response): 38 s on 16 vCPUs (AMD EPYC).", "Together these used 3.0 vCPU-hours."]}}